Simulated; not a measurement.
{"formula": "Cs2CdVBr6", "space_group": "Fm-3m", "property": "effective masses", "method": {"name": "r²SCAN+U+rVV10 without spin–orbit coupling or phonons, as the bare bands' conductivity masses, averaged over each edge's carriers at 300 K", "program": "The DFT code and BoltzTraP2 26.3.1"}, "notes": ["The distance to the next band is the least at one k-point, among the states within 0.1 eV of the edge.", "The masses are averaged over magnetic domains.", "The moments are held in their order, which a real crystal may have lost at 300 K. Another order, even of nearly the same energy, can halve or double a heavy mass.", "These masses can depend strongly on the U, and with the same U two codes differed by a quarter in one of our tests. Real carriers in such a crystal may hop as small polarons, which are left out.", "The remaining notes are on the crystal's structure and ground state.", "In our tests on five chlorides and bromides, the gap in r²SCAN with a U was up to 1.5 eV too narrow.", "r²SCAN+U+rVV10 can choose the wrong magnetic order, or give one to a crystal that really has none."], "caution": "Some of these results are doubtful; see the notes after them.", "values": {"electron_mass_mₑ": 0.31, "electron_density_of_states_mass_mₑ": 0.3, "effective_density_of_conduction_states_at_300_K_per_cm3": 4.2e+18, "distance_to_the_next_conduction_band_of_its_spin_eV": 0.22, "hole_mass_mₑ": 4.4, "hole_density_of_states_mass_mₑ": 4.8, "effective_density_of_valence_states_at_300_K_per_cm3": 2.7e+20, "distance_to_the_next_valence_band_of_its_spin_eV": 0.03}, "structure": {"cell": {"a": 10.813}, "sites": [["Cs", "8c", 0.25, 0.25, 0.25], ["Cd", "4a", 0, 0, 0], ["V", "4b", 0.5, 0.5, 0.5], ["Br", "24e", 0.2543, 0, 0]], "relaxed_in": "r²SCAN+U+rVV10 (U = 1 eV on V)", "starting_structure": "a calculated one from the Alexandria database"}, "ground_state": {"method": "r²SCAN+U+rVV10", "program": "dft", "energy_above_hull_meV_per_atom": 46, "magnetic_order": "antiferromagnetic"}, "notes_on_the_results": {"notes": ["The magnetic cell is twice as large as the crystal's primitive cell. That folds the bands, so the next band can be the same one, brought from another wavevector.", "The remaining notes are on the crystal's structure and ground state.", "The spins lie 7.6 Å or more apart and hardly couple, so they would be paramagnetic at all but the lowest temperatures."], "on_the_method": {"known_error": "We have no test on magnets or on bands as narrow as its holes', whose masses depend strongly on the functional and the U, and whose real carriers often hop as small polarons."}}, "run_times": {"this_property": ["r²SCAN+U+rVV10 single point with band energies, 7 runs (20 atoms, 64 k-points, spin-polarised): from 20 s (bands at 18 k-points) to 3.7 min (bands at 320 k-points) on 16 vCPUs (Intel Xeon), summing to 8.9 min.", "BoltzTraP2, band interpolation and Boltzmann transport (20 atoms, 10 bands, 181 irreducible k-points): 5 s on 4 vCPUs (AMD EPYC).", "Together these used 2.4 vCPU-hours."]}}